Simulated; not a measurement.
{"formula": "NdVO4", "space_group": "I4_1/amd", "property": "the electronic and static permittivities, Born charges and optical vibrations at Γ", "method": {"name": "the dielectric response, starting from the crystal as relaxed in B3LYP", "program": "our DFT code", "run_in": "B3LYP", "as_run": ["Our DFT code calculated the response to a field and the vibrations at Γ by perturbation theory in B3LYP, for the relaxed crystal."], "by_quantity": ["birefringence: B3LYP, of the electrons alone, at long wavelengths; in size", "refractive index: B3LYP, of the electrons alone, at long wavelengths"], "in_general": "Perturbation theory gives the electronic permittivity and, except in most magnets, the Born charges. Where it can't take the ground state's functional, another stands in. Harmonic vibrations give the ions' part. Against measurements, r²SCAN's electronic permittivity was typically 5% off (HSE06's 2%), at worst 31% high or 66% low, and the top frequency 3%. Across 120 crystals, r²SCAN's static permittivity was typically 4% off below 20, and 21% above. Our DFT code gives the electrons' response and force constants. A repeat uses VASP. Our own scripts take slopes where runs give only forces or Berry phases, impose symmetry and sum rules, find the modes, and apply Gonze and Lee's formulas.", "caveats": ["Our PAW files hold the 4f electrons of Nd in the core, as those of a trivalent ion, so its 4f moments and levels are left out unless a method treats that shell by name."]}, "notes": ["Our DFT code calculated the response to a field and the vibrations at Γ by perturbation theory in B3LYP, for the relaxed crystal."], "structure": {"origin_choice": 2, "cell": {"a": 7.417, "c": 6.481}, "sites": [["Nd", "4a", 0, 0.75, 0.125], ["V", "4b", 0, 0.25, 0.375], ["O", "16h", 0, 0.0719, 0.2075]], "relaxed_in": "B3LYP", "starting_structure": "a measured one from the Crystallography Open Database"}, "values": {"electronic_permittivity": 3.69, "static_permittivity": 11.0, "refractive_index": 1.92, "birefringence": 0.193, "lowest_optical_vibration_at_Γ_in_cm⁻¹": 106, "highest_vibration_at_Γ_without_the_longitudinal_shift_in_cm⁻¹": 898, "highest_vibration_at_Γ_with_the_longitudinal_shift_in_cm⁻¹": 953}, "notes_on_the_results": {"notes": ["Electronic permittivity ε∞, with the ions held: 3.44 in the plane of a and b and 4.19 along c, with a mean of 3.69. Well below the gap and above the vibrations, the mean gives a refractive index of 1.920, and the birefringence is 0.193, with the higher index for a field along c.", "Born charges in e, as means over directions: Nd +4.43 (principal values +4.13, +4.13 and +5.04), V +3.89 (principal values +3.40, +3.40 and +4.86), O −2.08 (principal values −3.95, −1.50 and −0.79).", "Static permittivity, with the ions free and the cell held: 9.47 in the plane of a and b and 14.0 along c, with a mean of 11.0. Of the 7.27 that the ions add to the mean, 2.80 comes from the vibration at 164 cm⁻¹ (kinetic energy 39% Nd, 34% O and 27% V), 2.69 from that at 215 cm⁻¹ (45% O, 43% Nd and 12% V) and 0.88 from that at 774 cm⁻¹ (66% O and 34% V). The polar vibrations' mean frequency, weighted by what each adds and taken over inverse squares, is 207 cm⁻¹.", "Optical vibrations at Γ, without the longitudinal shift, run from 106 to 898 cm⁻¹, and number 33. The lowest one's kinetic energy is 100% O, and the highest one's 100% O. With the field that a long polar wave brings, the highest frequency in any direction is 953 cm⁻¹, and that vibration's kinetic energy is 66% O and 34% V."]}, "run_times": {"this_calculation": ["Our DFT code, B3LYP DFPT Γ-point phonons with their ground state (12 atoms, 45 k-points): 7.5 min on 16 vCPUs (AMD EPYC).", "Our DFT code, B3LYP single point (12 atoms, 3×3×3 k-mesh): 15 s on 16 vCPUs (AMD EPYC).", "Our DFT code, B3LYP DFPT permittivity and Born charges with their ground state (12 atoms, 3×3×3 k-mesh): 92 s on 16 vCPUs (Intel Xeon).", "Together these used 2.5 vCPU-hours."]}}